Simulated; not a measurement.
{"formula": "BaBiSb", "space_group": "Cmcm", "property": "Bader charges", "method": {"name": "r²SCAN+rVV10, with Bader's analysis of the density", "program": "our DFT code", "known_error": "In our tests on over 100 crystals, our DFT code's and VASP's mean charges of an element differed by 0.01 e in the median, and by about 0.3 e at most, in perchlorates, where our DFT code's match a calculation with all the electrons."}, "notes": ["A Bader charge is not an oxidation state: in a salt it's usually smaller, and in an alloy it also counts how the atoms share the space.", "Our own script averages the atoms' charges, and gives any maximum of the density on a bond between two like atoms of a non-metal or metalloid to those atoms.", "Electrons between the atoms, as in an electride, count as an atom's unless the density has a maximum there.", "The values leave out spin–orbit coupling."], "structure": {"cell": {"a": 5.001, "b": 19.223, "c": 4.475}, "sites": [["Ba", "4c", 0, 0.1046, 0.25], ["Bi", "4c", 0, 0.7425, 0.25], ["Sb", "4c", 0, 0.4512, 0.25]], "relaxed_in": "r²SCAN+rVV10", "starting_structure": "a calculated one from the Alexandria database"}, "values": {"mean_charges_e": {"Ba": 1.23, "Bi": -0.53, "Sb": -0.7}, "mean_basin_volumes_Å3": {"Ba": 28.3, "Bi": 40.4, "Sb": 38.9}}, "ground_state": {"method": "r²SCAN+rVV10", "program": "our DFT code", "energy_above_hull_meV_per_atom": 27, "magnetic_order": "none"}, "notes_on_the_results": {"notes": ["The remaining notes are on the crystal's structure and ground state.", "The crystal lies 27 meV per atom above another structure of this formula, one built by analogy with a form of PuBiSb, in space group P2_1/m.", "Spin–orbit coupling takes the ground state's density of states at the Fermi level from 0.26 to 0.39 per eV per atom."]}, "run_times": {"this_property": ["Our DFT code, r²SCAN+rVV10 single point with Bader charges (6 atoms, 432 k-points): 25 s on 4 vCPUs (AMD EPYC)."]}}